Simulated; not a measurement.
{"formula": "Ca5SnSe6", "space_group": "C2/m", "property": "Bader charges", "method": {"name": "r²SCAN+rVV10, with Bader's analysis of the density", "program": "our DFT code", "known_error": "In our tests on over 100 crystals, our DFT code's and VASP's mean charges of an element differed by 0.01 e in the median, and by about 0.3 e at most, in perchlorates, where our DFT code's match a calculation with all the electrons."}, "notes": ["A Bader charge is not an oxidation state: in a salt it's usually smaller, and in an alloy it also counts how the atoms share the space.", "Our own script averages the atoms' charges, and gives any maximum of the density on a bond between two like atoms of a non-metal or metalloid to those atoms.", "The values leave out spin–orbit coupling.", "The remaining notes are on the crystal's structure and ground state.", "The gap in r²SCAN+rVV10 is typically 20 to 30% too narrow, by our tests."], "structure": {"cell": {"a": 7.272, "b": 12.596, "c": 7.268, "beta": 109.49}, "sites": [["Ca", "2a", 0, 0, 0], ["Ca", "4g", 0, 0.3353, 0], ["Ca", "4h", 0, 0.1672, 0.5], ["Sn", "2d", 0, 0.5, 0.5], ["Se", "4i", 0.2464, 0, 0.7521], ["Se", "8j", 0.2471, 0.1687, 0.2476]], "relaxed_in": "r²SCAN+rVV10", "starting_structure": "a calculated one from the Alexandria database"}, "values": {"mean_charges_e": {"Ca": 1.5, "Sn": 0.97, "Se": -1.41}, "mean_basin_volumes_Å3": {"Ca": 13.9, "Sn": 23.1, "Se": 36.9}}, "ground_state": {"method": "r²SCAN+rVV10", "program": "our DFT code", "energy_above_hull_meV_per_atom": 26, "magnetic_order": "none"}, "run_times": {"this_property": ["Our DFT code, r²SCAN+rVV10 single point with Bader charges (12 atoms, 5×5×5 k-mesh): 29 s on 16 vCPUs (AMD EPYC)."]}}